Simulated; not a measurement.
{"formula": "TaVMo2", "space_group": "Pmma", "property": "relaxed structure and formation energy", "method": {"name": "r²SCAN", "program": "dft", "known_error": "On alloys and other crystals with few anions or none in our tests, it missed measured formation enthalpies by 0.05 eV per atom and volumes by 1.5% on average. Its competing phases and elements may have used any of our builds. Put on one zero, their energies agreed within 0.13 meV per atom in nine of ten, but about one magnetic run in fifty ended in another state."}, "notes": ["A learned potential took the relaxation's first steps, and DFT finished it. No distortion of lower symmetry was looked for, except any that an order of spins or orbitals brings, so the crystal may be unstable against one.", "The values with spin–orbit coupling rest on a further run, with no atom moved. All the others leave it out.", "The hull is built from a list of measured and predicted phases of these elements, in the same method. Most of those were relaxed by a learned potential and then loosely by DFT, which in a few left the potential's cell as it was.", "In our tests the cohesive energies of 22 transition metals missed by 0.4 eV per atom on average, and a compound carries its elements' errors in proportion.", "The states at the Fermi level are averaged over about 0.1 eV.", "A label such as Mo1 counts that element's sites, in the structure's order.", "The formation energy is relative to bcc Ta, bcc V and bcc Mo.", "Our list of phases has no other structure of this formula, so none was compared."], "values": {"formation_energy_eV_per_atom": -0.136, "energy_above_hull_meV_per_atom": 38, "cohesive_energy_eV_per_atom": 6.11, "band_gap_eV": 0.0, "states_at_fermi_level_per_eV_per_atom": 0.66, "unenhanced_sommerfeld_coefficient_mJ_per_K2_per_mol_of_atoms": 1.56, "density_g_per_cm3": 11.34, "volume_Å3_per_atom": 15.52, "magnetic_order": "none", "formation_energy_with_spin_orbit_eV_per_atom": -0.139, "band_gap_with_spin_orbit_eV": 0.0, "states_at_fermi_level_with_spin_orbit_per_eV_per_atom": 0.65, "dimensions_of_bonding": 3, "is_polar": false, "nearest_neighbours_Å": {"V–Mo": 2.6, "Ta–Mo": 2.74}, "neighbours": {"Ta": "8 Mo (4 at 2.74, 2 at 2.75 and 2 at 2.80 Å), 2 V at 3.14 Å and 4 Ta (2 at 3.15 and 2 at 3.19 Å)", "V": "8 Mo (2 at 2.60, 2 at 2.67 and 4 at 2.74 Å), 4 V (2 at 3.08 and 2 at 3.15 Å) and 2 Ta at 3.14 Å", "Mo1": "6 V (2 at 2.60 and 4 at 2.74 Å), 2 Ta at 2.75 Å and 6 Mo (2 at 3.01 and 4 at 3.15 Å)", "Mo2": "2 V at 2.67 Å, 6 Ta (4 at 2.74 and 2 at 2.80 Å) and 6 Mo (4 at 3.15 and 2 at 3.25 Å)"}, "lowest_mixture_of_other_formulas": [{"formula": "Ta2Mo3", "space_group": "I4/mmm", "share_of_atoms": 0.433, "formation_energy_eV_per_atom": -0.199, "structure_is_from": "Alexandria"}, {"formula": "V2Mo3", "space_group": "R-3m", "share_of_atoms": 0.337, "formation_energy_eV_per_atom": -0.137, "structure_is_from": "Alexandria"}, {"formula": "Ta2V3Mo", "space_group": "R-3m", "share_of_atoms": 0.231, "formation_energy_eV_per_atom": -0.18, "structure_is_from": "Alexandria"}], "energy_above_that_mixture_meV_per_atom": 38}, "structure": {"cell": {"a": 4.48, "b": 3.151, "c": 8.793}, "sites": [["Ta", "2e", 0.25, 0, 0.1295], ["V", "2e", 0.25, 0, 0.6204], ["Mo", "2f", 0.25, 0.5, 0.3856], ["Mo", "2f", 0.25, 0.5, 0.8659]], "relaxed_in": "r²SCAN", "before_relaxation": {"source": "a calculated one from the Alexandria database", "space_group": "Pmma", "cell": {"a": 4.508, "b": 3.156, "c": 8.855}, "sites": [["Ta", "2e", 0.25, 0, 0.1295], ["V", "2e", 0.25, 0, 0.6203], ["Mo", "2f", 0.25, 0.5, 0.3851], ["Mo", "2f", 0.25, 0.5, 0.8664]]}}, "notes_on_the_results": {"notes": ["The relaxed crystal is itself among the listed phases, one from Alexandria.", "No lower state came from starting with parallel or opposed spins."]}, "run_times": {"relaxation_and_ground_state": ["The learned potential PET-OMat, first guess at the structure, which DFT may not use (8 atoms): 9 s on 4 vCPUs (Intel Xeon).", "r²SCAN single point, 9 runs (8 atoms): from 8 s (252 k-points, light settings) to 21 s (704 k-points) on 4 vCPUs (AMD EPYC), summing to 2.1 min.", "r²SCAN single point, 4 runs (16 atoms, spin-polarised, light settings): from 11 s to 20 s (both of those: 120 k-points) on 16 vCPUs, summing to 57 s.", "r²SCAN relaxation, 2 runs (8 atoms): 7 s (288 k-points, 5 steps) and 16 s (704 k-points, 6 steps) on 16 vCPUs (AMD EPYC).", "r²SCAN single point with band energies (8 atoms, 378 k-points, bands at 318 k-points): 9 s on 16 vCPUs (AMD EPYC).", "r²SCAN single point with density of states (8 atoms, 180 k-points, 1,440-point k-mesh for the density of states): 7 s on 16 vCPUs (AMD EPYC).", "r²SCAN+SOC single point with density of states (8 atoms, 180 k-points, 1,440-point k-mesh for the density of states): 24 s on 16 vCPUs (AMD EPYC).", "Together these used 41 vCPU-minutes."]}}